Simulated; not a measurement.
{"formula": "Sr6Te3Se2S", "space_group": "C2/m", "property": "Bader charges", "method": {"name": "r²SCAN+rVV10, with Bader's analysis of the density", "program": "our DFT code", "known_error": "In our tests on over 100 crystals, our DFT code's and VASP's mean charges of an element differed by 0.01 e in the median, and by about 0.3 e at most, in perchlorates, where our DFT code's match a calculation with all the electrons."}, "notes": ["A Bader charge is not an oxidation state: in a salt it's usually smaller, and in an alloy it also counts how the atoms share the space.", "Our own script averages the atoms' charges, and gives any maximum of the density on a bond between two like atoms of a non-metal or metalloid to those atoms.", "The values leave out spin–orbit coupling.", "The remaining notes are on the crystal's structure and ground state.", "The gap in r²SCAN+rVV10 is typically 20 to 30% too narrow, by our tests.", "With spin–orbit coupling a gap in r²SCAN+rVV10 is usually too narrow, so it needn't be nearer the real one than the gap without."], "values": {"mean_charges_e": {"Sr": 1.5, "Te": -1.46, "Se": -1.52, "S": -1.55}, "mean_basin_volumes_Å3": {"Sr": 20.0, "Te": 50.5, "Se": 42.7, "S": 39.3}}, "structure": {"cell": {"a": 19.791, "b": 4.529, "c": 9.09, "beta": 103.54}, "sites": [["Sr", "4i", 0.1604, 0, 0.5901], ["Sr", "4i", 0.1699, 0, 0.0749], ["Sr", "4i", 0.4973, 0, 0.2646], ["Te", "2a", 0, 0, 0], ["Te", "4i", 0.3326, 0, 0.6657], ["Se", "4i", 0.334, 0, 0.1679], ["S", "2c", 0, 0, 0.5]], "relaxed_in": "r²SCAN+rVV10", "starting_structure": "a calculated one from the Alexandria database"}, "ground_state": {"method": "r²SCAN+rVV10", "program": "our DFT code", "energy_above_hull_meV_per_atom": 27, "magnetic_order": "none"}, "run_times": {"this_property": ["Our DFT code, r²SCAN+rVV10 single point with Bader charges (12 atoms, 96 k-points): 19 s on 16 vCPUs (AMD EPYC)."]}}